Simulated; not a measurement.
{"defect": "a vacancy of As", "passivant": "O", "place": "2.0 Å into the In₀.₅Ga₀.₅As from interface 1, the upper cation-terminated (001) face of In₀.₅Ga₀.₅As under Al₂O₃", "stack": "Al₂O₃ on cation-terminated In₀.₅Ga₀.₅As(001)", "series": ["the passivants of one As vacancy (at As89, a vacancy of As) in a stack of Al₂O₃ on cation-terminated In₀.₅Ga₀.₅As(001), by the passivant"], "model": "The clean cell has 262 atoms and is 11.8 × 11.7 Å in the plane. It repeats 19 Å of In₀.₅Ga₀.₅As and 13 Å of amorphous Al₂O₃, with no vacuum. The cell is a periodic stack of 19 Å of In₀.₅Ga₀.₅As(001), at its own r²SCAN lattice in the plane, and 13 Å of amorphous Al₂O₃, of about 3.2 g/cm³. The alloy is ordered, with In and Ga in alternate planes that are normal to the interface. The channel's two faces have 19 In–O, 14 Ga–O and 2 Ga–H bonds. The film has just enough oxygen to close every shell. The learned potentials NEP89 and PET-MAD melted the film and cooled it over about 140 ps, with restraints that kept the faces' chosen bonds, the layers and a small dipole, and kept it from crystallising. It was chosen from several such quenches for a clean gap and a weak field in the channel, in r²SCAN. r²SCAN made and undid 12 defects in it, to let it settle, and relaxed its atoms and its period. A real interface has many local structures, and this is only one model. The disorder of so small a cell leaves a built-in field of about 0.5 V/nm in the film, in HSE06, which shifts its levels with depth.", "method": "Plane-wave PAW DFT in our DFT code, with waves that fade out about a cutoff of 510 eV and end at 561, the one k-point (¼, ¼, ¼) and 0.01 eV of Gaussian smearing. The meta-GGA r²SCAN and the screened hybrid HSE06 each relaxed all the atoms, at a fixed lattice. The learned potential PET-MAD, which knows no charge, relaxed 76 starts of the bare defect and 94 with the passivant, and proposed their forms. Rough neutral single points, and then the relaxed states' orbitals, suggested which charges could be stable with the Fermi level between about -0.2 and 1.2 eV on HSE06's scale below. No charge past ±4 was tried, nor past ±2 in a cell that differs from the clean one only by an O atom or an added H. r²SCAN relaxed the likeliest forms, and any that were built by rule, with the charge +3, +2, +1, 0, −1, −2, −3 or −4 when bare and +1, 0 or −1 with the passivant. In each charge that the bare defect or the passivated one held, it also relaxed any new form among the lowest two that another learned potential found from those forms and 32 or more distortions. For the bare and the passivated defect that search had two rounds, whose starts and forms are counted together, repeats included. The second had more and other distortions, and handed up to twice as many forms to r²SCAN. Forms in which two of the alloy's own unlike atoms had changed places were dropped, and the lowest were relaxed again with those changed back. HSE06 relaxed the lowest of them, and further starts. Each charge's lowest state was then solved again with a free spin and a search for lower electronic states. A charge counts only if it stays at the defect, and its periodic images are removed by this study's own solution of Komsa and Pasquarello's model for layered dielectrics. The single points are only of the charges that HSE06 holds. So small a cell can't show a shallow level. A layer's band edges are calculated apart, in the same functional on a k-mesh, and lined up by the potential at its inner atoms. They are the bulk material's, and lack a thin layer's confinement, though a monolayer's are those of the lone sheet. A crystal's have r²SCAN's shift from spin–orbit coupling, which nothing else has, and a glass's lie in the tails of its bands. No energy has vibrations or temperature.", "known_errors": "Against 10 measured activation energies of H₂'s reaction with dangling bonds and of the H's loss, with zero-point terms, HSE06 was 0.35 eV off on average (16% of their size). That missed our marks, but beat predicting no change between like cases. The others' mean misses were: HISS 0.36 eV (17%), r²SCAN 0.39 eV (18%). At the Si and Ge of a channel, its barriers counted from H₂ in the gas were on average 0.33 eV too low (21%), and its energies to free an H atom 0.48 eV too high (18%). Some of the measured barriers count from H₂ dissolved in the oxide, which could move that first error by 0.1 eV (6%) either way. Those are all in Si, SiGe, SiC or SiO₂, and no other material's, passivant's or step's energy was checked. r²SCAN's anharmonic X–H stretches were on average 2.6% from 12 measured ones, some of them on free surfaces. That failed our check, as it did no better between like cases than predicting no change. Against 10 measured levels of dangling bonds at Si and SiC under SiO₂, HSE06 was 0.58 eV off on average (28% of the gap). That failed our check, as it did no better between like cases than predicting no change. On Si its +1/0 levels were on average 0.31 eV too low (28%), and its 0/−1 levels 0.13 eV too high (12%). On SiC those of a C adatom over a second-layer C, which may not be the measured centre, were 2.01 eV too high (62%). Against 46 measured levels of main-group defects in bulk crystals, placed in the middle of such stacks' channels, HSE06 gave a value for 43, and was 0.13 eV off on average (7% of the gap). That missed our marks, but beat predicting no change between like cases. Against 24 measured levels of transition metals placed likewise, HSE06 was 0.18 eV off on average (13% of the gap). That passed our check. Against 9 measured levels in insulators, which are less surely assigned, HSE06 gave a value for 7, and was 0.54 eV off on average (8% of the insulator's calculated gap), mostly too low. That missed our marks, but beat predicting no change between like cases. Against 36 measured valence offsets at insulators, HSE06 was 0.73 eV off on average (36% of their size), mostly too low. That missed our marks, but beat predicting no change between like cases. HSE06's isotropic hyperfine couplings were a median of 22% from 9 measured ones. That missed our marks, but beat predicting no change between like cases. This stack's HSE06 barrier for holes from In₀.₅Ga₀.₅As into amorphous Al₂O₃, as a mean over its interfaces, is 0.50 eV (19%) under one laboratory's measurement. This stack's HSE06 barrier for electrons from the valence edge of In₀.₅Ga₀.₅As into amorphous Al₂O₃, as a mean over its interfaces, is 0.08 eV (2%) under the median of 2 laboratories' measurements. A 4×4 k-mesh moved r²SCAN's formation energies of seven defects by up to 0.03 eV (about 1%) in a stack on Si that is 12 Å wide, and a Si vacancy's by 0.18 eV (about 5%) in one of 11 Å. The search for forms had one round unless the method says two, and it can miss a lower one, above all in a glass. After one round, a harder search put some charge over 0.1 eV lower in r²SCAN in 18 of 70 random defects, by 0.55 eV on average (19% of those formation energies) and up to 1.3. After two, a third round did so in 8 of 50 others, by 0.47 eV on average (23% of those formation energies) and up to 1.0. A state with fewer than two unpaired electrons had our DFT code's light search for lower electronic states, and its standard one lowered none of 180 such states. In 139 defects, VASP's r²SCAN levels on the same structures differed by 0.02 eV on average (0.8% of the first layer's HSE06 gap). In 73 cases drawn at random, a wider search from another seed found a passivated form over 0.1 eV lower in r²SCAN for 21, by up to 3.44 eV (74% of its binding energy). In 69 cases, VASP's r²SCAN binding energy on the same structures differed by 0.03 eV on average (0.5%).", "notes": ["At a level outside the gap of In₀.₅Ga₀.₅As, one of the two charges would in time give its carrier to those bands. It stays at the defect here, since this thin cell's gap is wider or its own atoms hold it.", "Bare: In HSE06 these atoms have left their sites in the clean stack, by up to 1.9 Å: in charge +1, 0, −1, −2 and −3, In99. The energies and levels of such a charge include that rearrangement.", "With the passivant: In HSE06 these atoms have left their sites in the clean stack, by up to 1.8 Å: in charge +1 and −1, In99. The energies and levels of such a charge include that rearrangement.", "Bare: In a separate study of the same states, a cell of twice the area moved HSE06's level +2/+1 by +0.11 eV (21% of the gap), 0/−1 by +0.12 eV (24% of the gap), −1/−2 by -0.28 eV (53% of the gap) and −2/−3 by +0.15 eV (29% of the gap). So the levels aren't converged to better than that."], "conventions": "Edges, levels and orbitals count from each functional's own valence edge of In₀.₅Ga₀.₅As, where that layer comes nearest to the bare defect. A built-in field makes that edge vary with depth, which moves any energy that changes the charge. A binding energy is what it takes to remove the passivant, and a reaction energy is negative where passivation gives energy off. An energy at an edge or at mid-gap has the Fermi level there in In₀.₅Ga₀.₅As, and each defect in its lowest held charge. Atoms keep their numbers in the clean stack, added ones follow those, and z runs across the layers. Each near atom is at its periodic image nearest the defect, so a bond may cross the cell's edge. An IAO charge is an atom's charge in our DFT code's intrinsic atomic orbitals.", "band_edges_eV": {"HSE06": {"In₀.₅Ga₀.₅As": {"valence": 0.0, "conduction": 0.52}, "amorphous Al₂O₃": {"valence": -2.37, "conduction": 3.06}}, "HISS": {"In₀.₅Ga₀.₅As": {"valence": 0.0, "conduction": 0.84}, "amorphous Al₂O₃": {"valence": -2.88, "conduction": 3.63}}, "TASK": {"In₀.₅Ga₀.₅As": {"valence": 0.0, "conduction": 0.83}, "amorphous Al₂O₃": {"valence": -1.91, "conduction": 4.21}}, "r²SCAN": {"In₀.₅Ga₀.₅As": {"valence": 0.0, "conduction": 0.19}, "amorphous Al₂O₃": {"valence": -1.75, "conduction": 2.62}}, "G₀W₀ from HSE06, in the bulk crystal, on HSE06's scale, with no like correction to the defect's levels": {"known_error": "G₀W₀'s edges aren't shown to be better than the hybrids'. It has no vertex terms or vibrations, its gap of Si is 1.41 eV, or 26% over the 1.12 measured at room temperature, and a start from r²SCAN made seven crystals' gaps 6 to 15% narrower.", "In₀.₅Ga₀.₅As": {"valence": -0.53, "conduction": 0.14}}}, "binding_energy_eV": {"against a free O atom": {"with both in charge +1": {"HSE06": 5.73, "HISS": 5.75, "r²SCAN": 6.08}, "with both in charge 0": {"HSE06": 5.42, "HISS": 5.4, "r²SCAN": 5.71}, "with both in charge −1": {"HSE06": 5.47, "HISS": 5.55, "r²SCAN": 5.82}, "at the valence edge": {"HSE06": 5.73, "HISS": 5.75, "r²SCAN": 6.08}, "at mid-gap": {"HSE06": 5.73, "HISS": 5.75, "r²SCAN": 6.08}, "at the conduction edge": {"HSE06": 5.73, "HISS": 5.75, "r²SCAN": 6.08}}}, "reaction_energy_at_mid-gap_eV": {"exchanging atoms with O₂ molecules": {"HSE06": -3.02, "HISS": -3.22, "r²SCAN": -3.25}, "from H₂O, giving off H₂": {"HSE06": -0.4, "HISS": -0.46, "r²SCAN": -0.77}}, "effect on the gap of In₀.₅Ga₀.₅As": {"bare, it has the charge +1 across the gap, as a fixed charge or an ionised donor; with the passivant, it has the charge +1 across the gap, as a fixed charge or an ionised donor": ["HSE06", "HISS", "r²SCAN"], "bare, it has a deep level in the gap; with the passivant, it has a deep level in the gap": ["TASK"]}, "lowest_held_charges_as_the_Fermi_level_rises_through_that_gap": {"bare": {"HSE06": ["+1"], "HISS": ["+1"], "TASK": ["+1", "0", "−1"], "r²SCAN": ["+1"]}, "passivated": {"HSE06": ["+1"], "HISS": ["+1"], "TASK": ["+1", "−1"], "r²SCAN": ["+1"]}}, "charge_transition_levels_eV": {"bare": {"+3/+2, which are never the lowest together in HSE06": {"HSE06": 0.21, "HISS": 0.36, "TASK": -0.17, "r²SCAN": -0.05}, "+3/+1": {"HSE06": -0.4, "HISS": -0.27, "TASK": -0.74, "r²SCAN": -0.62}, "+1/0": {"HISS": 0.94, "TASK": 0.5, "r²SCAN": 0.44}, "−1/−3": {"HSE06": 1.46, "HISS": 1.72, "TASK": 1.57, "r²SCAN": 1.17}}, "passivated": {"+1/0, which are never the lowest together in HSE06": {"HSE06": 1.04, "HISS": 1.29, "TASK": 0.99, "r²SCAN": 0.81}, "+1/−1": {"HSE06": 0.86, "HISS": 1.06, "TASK": 0.81, "r²SCAN": 0.59}, "0/−1, which are never the lowest together in HSE06": {"HSE06": 0.68, "HISS": 0.84, "TASK": 0.62, "r²SCAN": 0.38}}}, "agreement_of_the_functionals": {"spread_of_the_binding_energy_at_mid-gap": "0.35 eV, or 6% of HSE06's binding energy", "all_give_the_reaction_with_the_elements_one_sign": true}, "bare_at_mid-gap_in_HSE06": [{"charge": "+1", "net_spin_moment_mu_B": 0, "atoms": [{"atom": "Ga84", "bonds_angstrom": {"As92": 2.464, "As74": 2.495, "As75": 2.507, "In99": 2.944}, "bond_angles_degrees": [81.7, 106.8, 107.2, 110.1, 115.7, 130.1], "iao_charge": 0.06, "iao_charge_in_the_clean_stack": 0.11}, {"atom": "Ga98", "bonds_angstrom": {"O110": 1.849, "O107": 1.861, "O113": 1.9, "As90": 2.331}, "bond_angles_degrees": [85.5, 101.9, 106.5, 107.9, 110.7, 133.2], "iao_charge": 0.85, "iao_charge_in_the_clean_stack": 0.67}, {"atom": "In81", "bonds_angstrom": {"As94": 2.577, "As78": 2.579, "As73": 2.59}, "bond_angles_degrees": [116.0, 117.4, 118.0], "iao_charge": 0.4, "iao_charge_in_the_clean_stack": 0.25}, {"atom": "In99", "bonds_angstrom": {"O105": 2.165, "O111": 2.237, "O137": 2.245, "Ga84": 2.944}, "bond_angles_degrees": [79.0, 82.0, 91.6, 104.1, 112.0, 162.1], "iao_charge": 0.78, "iao_charge_in_the_clean_stack": 0.95}, {"atom": "As96", "bonds_angstrom": {"Ga104": 2.439, "Ga88": 2.472, "In83": 2.617}, "bond_angles_degrees": [94.6, 98.1, 99.5], "iao_charge": -0.2, "iao_charge_in_the_clean_stack": -0.18}, {"atom": "O184", "bonds_angstrom": {"Al202": 1.709, "Al143": 1.786, "Al207": 1.833}, "bond_angles_degrees": [89.6, 127.3, 135.0], "iao_charge": -0.92, "iao_charge_in_the_clean_stack": -0.9}, {"atom": "In101", "bonds_angstrom": {"O108": 2.123, "O235": 2.199, "As95": 2.602, "As90": 2.748}, "bond_angles_degrees": [90.1, 106.1, 108.6, 109.5, 117.2, 123.4], "iao_charge": 0.89, "iao_charge_in_the_clean_stack": 0.93}, {"atom": "O113", "bonds_angstrom": {"Al180": 1.787, "Al210": 1.84, "Ga98": 1.9}, "bond_angles_degrees": [94.2, 126.4, 138.4], "iao_charge": -0.87, "iao_charge_in_the_clean_stack": -0.89}], "distances_across_the_defect_angstrom": {"Ga84–In99": 2.94, "Ga98–In99": 4.06, "Ga84–In81": 4.58, "In81–In99": 4.59, "Ga98–In81": 5.11, "Ga84–Ga98": 5.23}, "new_bonds_angstrom": {"Ga84–In99": 2.94, "Ga98–O113": 1.9, "In99–O137": 2.24, "Al143–O184": 1.79}, "broken_bonds_angstrom": {"As96–In99": 3.88, "In99–O184": 3.67, "In101–O113": 2.91, "O112–Al143": 3.05}, "largest_move_of_a_host_atom_angstrom": {"within 5 Å": 1.59, "beyond": 0.49}, "localised_orbitals": [{"eV": 1.21, "spin": "both", "filling": 0.0, "share_on_the_near_atoms": 0.51, "largest_shares": {"Ga84": 0.12, "In81": 0.12, "In99": 0.09, "As92": 0.03}}, {"eV": 1.44, "spin": "both", "filling": 0.0, "share_on_the_near_atoms": 0.46, "largest_shares": {"In81": 0.17, "Ga84": 0.07, "In99": 0.06, "As73": 0.04}}], "included_correction_for_periodic_images_eV": 0.04}], "passivated_in_HSE06": [{"charge": "+1", "net_spin_moment_mu_B": 0, "atoms": [{"atom": "O263", "bonds_angstrom": {"Ga84": 1.955, "In99": 2.052, "In81": 2.343}, "bond_angles_degrees": [112.1, 118.8, 127.8], "iao_charge": -0.77}, {"atom": "As96", "bonds_angstrom": {"Ga104": 2.437, "Ga88": 2.472, "In83": 2.626}, "bond_angles_degrees": [95.3, 98.1, 99.6], "iao_charge": -0.22, "iao_charge_in_the_clean_stack": -0.18}, {"atom": "In99", "bonds_angstrom": {"O263": 2.052, "O105": 2.073, "O111": 2.096, "O137": 2.161}, "bond_angles_degrees": [84.0, 85.6, 113.1, 114.1, 122.3, 130.6], "iao_charge": 1.29, "iao_charge_in_the_clean_stack": 0.95}, {"atom": "O184", "bonds_angstrom": {"Al202": 1.711, "Al143": 1.792, "Al207": 1.847}, "bond_angles_degrees": [88.8, 129.7, 132.5], "iao_charge": -0.92, "iao_charge_in_the_clean_stack": -0.9}, {"atom": "In101", "bonds_angstrom": {"O108": 2.125, "O235": 2.209, "As95": 2.593, "As90": 2.742}, "bond_angles_degrees": [90.7, 105.4, 110.3, 110.5, 116.9, 121.9], "iao_charge": 0.87, "iao_charge_in_the_clean_stack": 0.93}, {"atom": "O113", "bonds_angstrom": {"Al180": 1.784, "Al210": 1.843, "Ga98": 1.894}, "bond_angles_degrees": [94.3, 126.7, 138.8], "iao_charge": -0.87, "iao_charge_in_the_clean_stack": -0.89}, {"atom": "O112", "bonds_angstrom": {"Al180": 1.695, "Ga100": 1.768}, "bond_angles_degrees": [164.5], "iao_charge": -0.89, "iao_charge_in_the_clean_stack": -0.86}, {"atom": "Al143", "bonds_angstrom": {"O162": 1.723, "O105": 1.737, "O238": 1.791, "O184": 1.792}, "bond_angles_degrees": [86.5, 92.8, 105.0, 115.9, 124.1, 125.2], "iao_charge": 1.34, "iao_charge_in_the_clean_stack": 1.33}], "new_bonds_angstrom": {"In81–O263": 2.34, "Ga84–O263": 1.96, "Ga98–O113": 1.89, "In99–O137": 2.16, "In99–O263": 2.05, "Al143–O184": 1.79}, "broken_bonds_angstrom": {"As96–In99": 3.79, "In99–O184": 3.41, "In101–O113": 3.03, "O112–Al143": 3.04}, "largest_move_of_a_host_atom_angstrom": {"within 5 Å": 1.39, "beyond": 0.55}, "included_correction_for_periodic_images_eV": 0.01, "near_atoms_angstrom": {"O263": [0.09, -0.01, 0.22], "Ga84": [1.25, 1.04, -0.96], "In81": [-1.39, -1.56, -0.74], "In99": [0.1, 0.7, 2.14], "As75": [-0.03, 2.68, -2.31], "O105": [-0.11, 2.76, 2.25], "As74": [2.73, -0.36, -2.34], "As92": [2.76, 2.47, 0.47], "O111": [-0.8, -0.33, 3.72], "As78": [-3.08, -0.27, -2.3], "As73": [0.1, -3.13, -2.28], "O107": [0.01, -2.88, 2.68], "As96": [-3.04, 2.38, 0.85], "O137": [1.73, 0.96, 3.54], "Ga98": [1.83, -3.07, 2.3], "In67": [-1.56, 1.2, -3.83], "In83": [-1.78, 3.99, -0.8], "Ga100": [1.27, 4.01, 1.62], "Ga88": [-4.43, 1.2, -0.82], "As90": [3.07, -3.71, 0.43], "Al143": [-0.78, 3.31, 3.75], "Al202": [-1.17, 0.54, 5.24], "O184": [-1.68, 2.09, 4.7], "O238": [0.59, 3.33, 4.9], "O112": [1.71, 4.92, 3.07], "O113": [2.4, -4.13, 3.76], "Al210": [2.79, -2.69, 4.83], "O162": [-2.18, 4.3, 3.9], "Ga104": [-4.65, 4.05, 1.61], "Al207": [-2.6, 3.46, 5.53], "In101": [4.9, -4.77, 2.17], "O108": [-5.55, -3.42, 3.03], "Al180": [2.51, 5.89, 4.21], "O235": [4.31, 5.61, 3.8], "As95": [-5.84, 5.64, 0.24]}}, {"charge": "0", "net_spin_moment_mu_B": 1, "atoms": [{"atom": "O263", "bonds_angstrom": {"Ga84": 1.883, "In99": 2.186, "In81": 2.192}, "bond_angles_degrees": [103.8, 122.8, 128.0], "iao_charge": -0.78}, {"atom": "In99", "bonds_angstrom": {"O263": 2.186, "O105": 2.189, "O111": 2.237, "As96": 2.907}, "bond_angles_degrees": [79.4, 102.9, 103.0, 108.5, 122.2, 130.1], "iao_charge": 0.88, "iao_charge_in_the_clean_stack": 0.95}, {"atom": "O184", "bonds_angstrom": {"Al202": 1.713, "Al143": 1.793, "Al207": 1.83}, "bond_angles_degrees": [89.6, 126.8, 134.2], "iao_charge": -0.92, "iao_charge_in_the_clean_stack": -0.9}, {"atom": "In101", "bonds_angstrom": {"O108": 2.128, "O235": 2.207, "As95": 2.61, "As90": 2.743}, "bond_angles_degrees": [90.2, 105.5, 108.9, 109.6, 117.6, 123.3], "iao_charge": 0.88, "iao_charge_in_the_clean_stack": 0.93}, {"atom": "O113", "bonds_angstrom": {"Al180": 1.785, "Al210": 1.856, "Ga98": 1.912}, "bond_angles_degrees": [92.6, 126.8, 140.4], "iao_charge": -0.87, "iao_charge_in_the_clean_stack": -0.89}, {"atom": "O112", "bonds_angstrom": {"Al180": 1.695, "Ga100": 1.776}, "bond_angles_degrees": [167.3], "iao_charge": -0.89, "iao_charge_in_the_clean_stack": -0.86}, {"atom": "Al143", "bonds_angstrom": {"O105": 1.727, "O162": 1.737, "O238": 1.786, "O184": 1.793}, "bond_angles_degrees": [85.4, 93.2, 108.4, 116.3, 122.3, 123.8], "iao_charge": 1.34, "iao_charge_in_the_clean_stack": 1.33}], "new_bonds_angstrom": {"In81–O263": 2.19, "Ga84–O263": 1.88, "Ga98–O113": 1.91, "In99–O263": 2.19, "Al143–O184": 1.79}, "broken_bonds_angstrom": {"In99–O184": 3.31, "In101–O113": 2.97, "O112–Al143": 3.04}, "largest_move_of_a_host_atom_angstrom": {"within 5 Å": 1.22, "beyond": 0.92}, "hirshfeld_spins": {"In99": 0.32, "As96": 0.1, "O263": 0.08, "In81": 0.06}, "hyperfine_couplings_MHz": [{"atom": "In99", "isotope": "In-115", "isotropic": 6593.3, "principal_values": [6560.8, 6563.0, 6656.0]}, {"atom": "As96", "isotope": "As-75", "isotropic": 669.3, "principal_values": [640.8, 650.5, 716.5]}, {"atom": "In81", "isotope": "In-115", "isotropic": 265.7, "principal_values": [252.1, 256.1, 288.7]}, {"atom": "Ga104", "isotope": "Ga-69", "isotropic": 243.0, "principal_values": [232.9, 235.5, 260.5]}], "localised_orbitals": [{"eV": 0.48, "spin": "up", "filling": 1.0, "share_on_the_near_atoms": 0.67, "largest_shares": {"In99": 0.26, "As96": 0.12, "O263": 0.09, "O111": 0.06}}, {"eV": 1.28, "spin": "down", "filling": 0.0, "share_on_the_near_atoms": 0.57, "largest_shares": {"In99": 0.2, "O263": 0.08, "As96": 0.06, "In81": 0.06}}], "included_correction_for_periodic_images_eV": 0.0}, {"charge": "−1", "net_spin_moment_mu_B": 0, "atoms": [{"atom": "O263", "bonds_angstrom": {"Ga84": 1.87, "In81": 2.142, "In99": 2.311}, "bond_angles_degrees": [103.7, 121.3, 129.2], "iao_charge": -0.81}, {"atom": "As96", "bonds_angstrom": {"Ga104": 2.434, "Ga88": 2.466, "In83": 2.611}, "bond_angles_degrees": [96.0, 99.2, 99.8], "iao_charge": -0.2, "iao_charge_in_the_clean_stack": -0.18}, {"atom": "In99", "bonds_angstrom": {"O105": 2.176, "O111": 2.257, "O137": 2.28, "O263": 2.311, "Ga98": 2.673}, "iao_charge": 0.92, "iao_charge_in_the_clean_stack": 0.95}, {"atom": "O184", "bonds_angstrom": {"Al202": 1.706, "Al143": 1.788, "Al207": 1.817}, "bond_angles_degrees": [90.7, 125.7, 135.9], "iao_charge": -0.92, "iao_charge_in_the_clean_stack": -0.9}, {"atom": "O112", "bonds_angstrom": {"Al180": 1.708, "Ga100": 1.777}, "bond_angles_degrees": [160.6], "iao_charge": -0.88, "iao_charge_in_the_clean_stack": -0.86}, {"atom": "Al143", "bonds_angstrom": {"O162": 1.738, "O105": 1.739, "O184": 1.788, "O238": 1.812}, "bond_angles_degrees": [85.7, 91.4, 106.5, 118.4, 119.6, 127.5], "iao_charge": 1.34, "iao_charge_in_the_clean_stack": 1.33}], "new_bonds_angstrom": {"In81–O263": 2.14, "Ga84–O263": 1.87, "Ga98–In99": 2.67, "In99–O137": 2.28, "In99–O263": 2.31, "Al143–O184": 1.79}, "broken_bonds_angstrom": {"As96–In99": 4.26, "In99–O184": 3.76, "O112–Al143": 2.98}, "largest_move_of_a_host_atom_angstrom": {"within 5 Å": 1.76, "beyond": 0.49}, "included_correction_for_periodic_images_eV": 0.04}], "higher_forms_with_the_passivant": {"charge +1": {"r²SCAN": [{"eV_higher": 0.21, "net_spin_moment_mu_B": 0, "new_bonds_angstrom": {"In81–O263": 2.25, "Ga84–O263": 1.94, "Ga98–O113": 1.91, "In99–O263": 2.11, "Al143–O184": 1.81}, "broken_bonds_angstrom": {"In99–O184": 3.15, "In101–O113": 3.01, "O112–Al143": 2.87}}, {"eV_higher": 0.68, "net_spin_moment_mu_B": 0, "new_bonds_angstrom": {"Ga84–O263": 2.05, "Ga98–O263": 2.01, "In99–O137": 2.13, "In99–O263": 2.05, "Al143–O184": 1.83}, "broken_bonds_angstrom": {"As96–In99": 3.89, "In99–O184": 3.28, "O112–Al143": 2.69}}, {"eV_higher": 0.78, "net_spin_moment_mu_B": 0, "new_bonds_angstrom": {"In81–O263": 2.37, "Ga98–O263": 1.96, "In99–O137": 2.15, "In99–O263": 2.06, "Al143–O184": 1.81}, "broken_bonds_angstrom": {"As96–In99": 3.87, "In99–O184": 3.33, "O112–Al143": 2.78}}, {"eV_higher": 1.03, "net_spin_moment_mu_B": 0, "new_bonds_angstrom": {"In81–O263": 2.32, "Ga84–O263": 1.95, "Ga98–O263": 1.99}}]}, "charge 0": {"HSE06": [{"eV_higher": 0.03, "net_spin_moment_mu_B": 1, "new_bonds_angstrom": {"In81–O263": 2.16, "Ga84–O263": 1.89, "Ga98–O113": 1.91, "In99–O137": 2.28, "In99–O263": 2.23, "Al143–O184": 1.79}, "broken_bonds_angstrom": {"As96–In99": 3.86, "In99–O184": 3.56, "In101–O113": 2.99, "O112–Al143": 3.12}}], "r²SCAN": [{"eV_higher": 0.37, "net_spin_moment_mu_B": 1, "new_bonds_angstrom": {"In81–O263": 2.23, "Ga84–O263": 1.92, "In99–O137": 2.21, "In99–O263": 2.16, "Al143–O184": 1.8}, "broken_bonds_angstrom": {"As96–In99": 4.13, "In99–O184": 3.63, "O112–Al143": 2.93}}, {"eV_higher": 0.45, "net_spin_moment_mu_B": 1, "new_bonds_angstrom": {"Ga84–O263": 1.96, "Ga98–O263": 1.96, "In99–O263": 2.23, "Al143–O184": 1.81}, "broken_bonds_angstrom": {"In99–O184": 3.36, "O112–Al143": 2.78}}]}, "charge −1": {"HSE06": [{"eV_higher": 0.09, "net_spin_moment_mu_B": 0, "new_bonds_angstrom": {"In81–In99": 3.03, "Ga84–O263": 1.92, "Ga98–O263": 1.91, "In99–O263": 2.26, "Al143–O184": 1.8}, "broken_bonds_angstrom": {"In99–O184": 3.53, "O112–Al143": 2.91}}], "r²SCAN": [{"eV_higher": 0.09, "net_spin_moment_mu_B": 0, "new_bonds_angstrom": {"In81–In99": 3.02, "Ga84–O263": 1.92, "Ga98–O263": 1.91, "In99–O263": 2.26, "Al143–O184": 1.8}, "broken_bonds_angstrom": {"In99–O184": 3.53, "O112–Al143": 2.86}}, {"eV_higher": 0.31, "net_spin_moment_mu_B": 0, "new_bonds_angstrom": {"In81–O263": 2.17, "Ga84–In99": 2.78, "In97–O112": 2.31, "Ga98–O263": 1.86, "In99–O137": 2.3, "In99–O263": 2.18, "Al143–O184": 1.79}, "broken_bonds_angstrom": {"As94–In97": 3.27, "As96–In99": 3.81, "In99–O184": 3.69, "O112–Al143": 2.86}}]}}, "run_times": ["r²SCAN relaxation in our DFT code, 100 runs (261 to 262 atoms): 159 to 4,841 s each on 16 vCPUs (AMD EPYC, AMD EPYC 9755, AMD EPYC 9R45, Intel Xeon, Intel Xeon 6975P-C).", "search of the defect's forms with the learned potential PET-MAD, 4 runs (261 to 262 atoms): 384 to 716 s each on 16 vCPUs (AMD EPYC, Intel Xeon).", "r²SCAN single point with a search for lower states in our DFT code, 4 runs (262 atoms): 114 to 822 s each on 32 vCPUs (AMD EPYC, Intel Xeon).", "r²SCAN rough single points on the proposed forms in our DFT code, 11 runs (261 to 262 atoms): 58 to 375 s each on 16 vCPUs (AMD EPYC, AMD EPYC 9755, Intel Xeon, Intel Xeon 6975P-C).", "relaxations with a learned potential, and not DFT, 20 runs (261 to 262 atoms): 5 to 20 s each on one shared H100.", "r²SCAN single point with a search for lower states in our DFT code, 10 runs (261 atoms): 15 to 19 s each on one H100.", "HSE06 relaxation in our DFT code, 17 runs (261 to 262 atoms): 275 to 1,365 s each on 32 vCPUs (AMD EPYC, Intel Xeon).", "HSE06 single point with a search for lower states in our DFT code (262 atoms): 55 s on one H200.", "HSE06 single point with a search for lower states in our DFT code, 13 runs (261 to 262 atoms): 54 to 77 s each on one H100.", "r²SCAN relaxation in our DFT code, 4 runs (261 to 262 atoms): 17 to 24 s each on one H100.", "HSE06 relaxation in our DFT code, 3 runs (261 atoms): 31 to 56 s each on one H100.", "HISS single point with a search for lower states in our DFT code, 11 runs (261 to 262 atoms): 67 to 88 s each on one H100.", "TASK single point with a search for lower states in our DFT code, 6 runs (261 atoms): 16 to 22 s each on one H100.", "TASK single point with a search for lower states in our DFT code, 5 runs (261 to 262 atoms): 143 to 200 s each on 32 vCPUs (AMD EPYC, Intel Xeon)."]}